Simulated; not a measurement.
{"formula": "VMn2As4", "space_group": "C2/m", "property": "relaxed structure and formation energy", "method": {"name": "r²SCAN", "program": "dft", "known_error": "On magnetic metals in our tests, it missed measured formation enthalpies by 0.08 eV per atom and volumes by 2% on average. Its competing phases and elements may have used any of our builds. Put on one zero, their energies agreed within 0.13 meV per atom in nine of ten, but about one magnetic run in fifty ended in another state."}, "notes": ["A learned potential took the relaxation's first steps, and DFT finished it. No distortion of lower symmetry was looked for, except any that an order of spins or orbitals brings, so the crystal may be unstable against one.", "The hull is built from a list of measured and predicted phases of these elements, in the same method. Most of those were relaxed by a learned potential and then loosely by DFT, which in a few left the potential's cell as it was.", "In our tests the cohesive energies of 22 transition metals missed by 0.4 eV per atom on average, and a compound carries its elements' errors in proportion.", "The states at the Fermi level are averaged over about 0.1 eV.", "A label such as As1 counts that element's sites, in the structure's order.", "The formation energy is relative to bcc V, antiferromagnetic δ-Mn (lower in r²SCAN than its usual form) and black As (not its usual form).", "Our list of phases has no other structure of this formula, so none was compared.", "r²SCAN can give a metal moments that are too large, or that the real one lacks, and can choose the wrong order."], "caution": "Some of these results are doubtful; see the notes after them.", "structure": {"cell": {"a": 12.738, "b": 3.463, "c": 6.214, "beta": 114.47}, "sites": [["V", "2a", 0, 0, 0], ["Mn", "4i", 0.2495, 0, 0.2821], ["As", "4i", 0.148, 0, 0.8327], ["As", "4i", 0.3902, 0, 0.697]], "relaxed_in": "r²SCAN", "before_relaxation": {"source": "a calculated one from the Alexandria database", "space_group": "C2/m", "cell": {"a": 12.532, "b": 3.331, "c": 6.083, "beta": 113.44}, "sites": [["V", "2a", 0, 0, 0], ["Mn", "4i", 0.2463, 0, 0.3032], ["As", "4i", 0.1582, 0, 0.848], ["As", "4i", 0.3965, 0, 0.684]]}}, "values": {"formation_energy_eV_per_atom": -0.383, "energy_above_hull_meV_per_atom": 60, "cohesive_energy_eV_per_atom": 3.61, "band_gap_eV": 0.0, "states_at_fermi_level_per_eV_per_atom": 0.28, "unenhanced_sommerfeld_coefficient_mJ_per_K2_per_mol_of_atoms": 0.65, "density_g_per_cm3": 6.13, "volume_Å3_per_atom": 17.82, "magnetic_order": "antiferromagnetic", "kind_of_order_is_decided_in_this_method": false, "net_moment_μB_per_formula_unit": 0.0, "dimensions_of_bonding": 3, "is_polar": false, "nearest_neighbours_Å": {"Mn–As": 2.45, "V–As": 2.5}, "neighbours": {"V": "6 As (2 at 2.50 and 4 at 2.51 Å) and 2 Mn at 2.93 Å [VAs₆ octahedron]", "Mn": "6 As at 2.45 to 2.55 Å and 1 V at 2.93 Å [MnAs₆ octahedron, angles 77 to 100°]", "As1": "3 Mn (2 at 2.45 and 1 at 2.55 Å) and 1 V at 2.50 Å", "As2": "3 Mn (1 at 2.46 and 2 at 2.52 Å) and 2 V at 2.51 Å"}, "shortest_distances_of_other_pairs_Å": {"Mn–Mn": 3.21, "V–V": 3.46}, "lowest_mixture_of_other_formulas": [{"formula": "MnAs", "space_group": "P6_3/mmc", "share_of_atoms": 0.571, "formation_energy_eV_per_atom": -0.446, "structure_is_from": "the Materials Project"}, {"formula": "VAs", "space_group": "Cmcm", "share_of_atoms": 0.286, "formation_energy_eV_per_atom": -0.658, "structure_is_from": "the Materials Project"}, {"formula": "As", "share_of_atoms": 0.143}], "energy_above_that_mixture_meV_per_atom": 60}, "notes_on_the_results": {"notes": ["Through its 6 As, V shares faces with 2 Mn, edges with 2 V, and corners with 12 Mn. Through its 6 As, Mn shares a face with 1 V, edges with 6 Mn, and corners with 6 V.", "The magnetic order is undecided, since the lowest states are too close to rank with confidence.", "Its electrons could fill whole bands, but these overlap the next by at least 1.29 eV."]}, "run_times": {"relaxation_and_ground_state": ["The learned potential PET-OMat, first guess at the structure, which DFT may not use (7 atoms): 9 s on 4 vCPUs (Intel Xeon).", "r²SCAN single point (7 atoms, 80 k-points, spin-polarised): 11 s on 4 vCPUs (AMD EPYC).", "r²SCAN single point, 31 runs (spin-polarised): from 7 s (7 atoms, 384 k-points, light settings) to 70 s (28 atoms, 144 k-points, light settings) on 16 vCPUs (AMD EPYC), summing to 8.2 min.", "r²SCAN relaxation, 5 runs (spin-polarised): from 13 s (7 atoms, 288 k-points, 3 steps) to 50 s (14 atoms, 225 k-points, 10 steps) on 16 vCPUs (AMD EPYC), summing to 2.7 min.", "r²SCAN single point with band energies (14 atoms, 384 k-points, bands at 262 k-points, spin-polarised): 53 s on 16 vCPUs (AMD EPYC).", "Together these used 3.2 vCPU-hours."]}}